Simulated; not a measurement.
{"formula": "K3Y2PuSe6", "space_group": "C2/m", "property": "electric field gradients and quadrupole couplings", "method": {"name": "r²SCAN+rVV10", "program": "dft", "known_error": "In our tests on 74 crystals, none a known magnet or with a U, 83 quadrupole couplings lay typically 10% from the measured ones, but small ones can be far off, and in four salts with nearly degenerate d orbitals Fe's Mössbauer splittings were mostly 1.6 to 3 times too large."}, "notes": ["The gradients are for atoms at rest. Vzz is the tensor's principal value of largest size. A coupling is the size of eQVzz/h, for the isotope's tabulated quadrupole moment Q (Stone, IAEA, INDC(NDS)-0833, 2021). A site's number counts its element's sites in the structure's order.", "Spin–orbit coupling is left out, which can move the gradients at and beside Pu. In our tests it moved some heavy elements' by next to nothing, and Bi's in Bi₂Se₃ by over half.", "The gradients are those of the magnetic state, whose order, uneven filling of the orbitals or slight distortion can give a site a gradient or an asymmetry that the structure's symmetry forbids. Where it makes a site's atoms differ, the largest is given. An NQR line leaves out the hyperfine field of that order, which would split it.", "The remaining notes are on the crystal's structure and ground state.", "A partly filled 5f shell has several states in r²SCAN, and a calculation can end in one that is up to 0.1 eV per atom above the lowest, with another gap and another ranking of the magnetic orders.", "r²SCAN puts the filled 5f levels of plutonium too high and the empty ones too low, so the real gap may be much wider than r²SCAN's.", "With spin–orbit coupling a gap in r²SCAN+rVV10 is usually too narrow, so it needn't be nearer the real one than the gap without.", "r²SCAN+rVV10 can choose the wrong magnetic order, or give one to a crystal that really has none."], "caution": "The crystal's structure or ground state is in some doubt; see the notes after the results.", "structure": {"cell": {"a": 7.321, "b": 12.634, "c": 7.922, "beta": 107.92}, "sites": [["K", "2a", 0, 0, 0], ["K", "4g", 0, 0.3342, 0], ["Y", "4h", 0, 0.1667, 0.5], ["Pu", "2d", 0, 0.5, 0.5], ["Se", "4i", 0.2306, 0, 0.7087], ["Se", "8j", 0.239, 0.3309, 0.7087]], "relaxed_in": "r²SCAN+rVV10", "starting_structure": "a calculated one from the Alexandria database"}, "values": {"sites": {"K1": {"Vzz_1e21_V_per_m2": -1.38, "asymmetry": 0.07, "Vzz_axis": "at 41° to its shortest bond (to Se)", "isotope": "39K", "quadrupole_coupling_size_MHz": 2.02, "highest_NQR_line_MHz": 1.01}, "K2": {"Vzz_1e21_V_per_m2": -1.34, "asymmetry": 0.03, "Vzz_axis": "at 46° to its shortest bond (to Se)", "isotope": "39K", "quadrupole_coupling_size_MHz": 1.95, "highest_NQR_line_MHz": 0.974}, "Y": {"Vzz_1e21_V_per_m2": 1.2, "asymmetry": 0.02}, "Pu": {"Vzz_1e21_V_per_m2": null}, "Se1": {"Vzz_1e21_V_per_m2": -2.11, "asymmetry": 0.29}, "Se2": {"Vzz_1e21_V_per_m2": -0.8, "asymmetry": 0.57}}}, "ground_state": {"method": "r²SCAN+rVV10", "program": "dft", "energy_above_hull_meV_per_atom": 1, "magnetic_order": "ferromagnetic", "kind_of_order_is_decided_in_this_method": false}, "notes_on_the_results": {"notes": ["In 10²¹ V/m², Vzz comes out as +10.9 (asymmetry 0.44) at Pu. That isn't given as a value, since the f shell may be partly filled, and this calculation can't be relied on for which of its orbitals are filled.", "The remaining notes are on the crystal's structure and ground state.", "The ground state's moments on plutonium are the spins alone, without the orbital moments that spin–orbit coupling brings. The real moments on plutonium, and their order, may be quite different, or they may vanish.", "The magnetic order is undecided, since the lowest states are too close to rank with confidence. The spins lie 7.3 Å or more apart and hardly couple, so they would be paramagnetic at all but the lowest temperatures."]}, "run_times": {"this_property": ["r²SCAN+rVV10 single point with electric field gradients (12 atoms, 180 k-points, spin-polarised): 80 s on 16 vCPUs (Intel Xeon)."]}}